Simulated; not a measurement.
{"formula": "NiCr2S4", "space_group": "Fd-3m", "property": "electric field gradients and quadrupole couplings", "method": {"name": "r²SCAN", "program": "dft", "known_error": "In our tests on 74 crystals, none a known magnet or with a U, 83 quadrupole couplings lay typically 10% from the measured ones, but small ones can be far off, and in four salts with nearly degenerate d orbitals Fe's Mössbauer splittings were mostly 1.6 to 3 times too large."}, "notes": ["The gradients are for atoms at rest. Vzz is the tensor's principal value of largest size. A coupling is the size of eQVzz/h, for the isotope's tabulated quadrupole moment Q (Stone, IAEA, INDC(NDS)-0833, 2021).", "The gradients are those of the magnetic state, whose order, uneven filling of the orbitals or slight distortion can give a site a gradient or an asymmetry that the structure's symmetry forbids. Where it makes a site's atoms differ, the largest is given. An NQR line leaves out the hyperfine field of that order, which would split it.", "The remaining notes are on the crystal's structure and ground state.", "Without a U, r²SCAN can turn an insulating sulfide or selenide with moments into a metal, as r²SCAN did GaV₄S₈ in our tests, though most such metals had no gap in HSE06 either.", "r²SCAN can give a metal moments that are too large, or that the real one lacks, and can choose the wrong order."], "caution": "Some of these results are doubtful; see the notes after them.", "structure": {"origin_choice": 2, "cell": {"a": 9.797}, "sites": [["Ni", "8a", 0.125, 0.125, 0.125], ["Cr", "16d", 0.5, 0.5, 0.5], ["S", "32e", 0.2562, 0.2562, 0.2562]], "relaxed_in": "r²SCAN", "starting_structure": "a calculated one from the Alexandria database"}, "values": {"sites": {"Ni": {"Vzz_1e21_V_per_m2": 0.0}, "Cr": {"Vzz_1e21_V_per_m2": -0.14, "asymmetry": 0.0, "isotope": "53Cr", "quadrupole_coupling_size_MHz": 0.521, "highest_NQR_line_MHz": 0.261}, "S": {"Vzz_1e21_V_per_m2": 2.39, "asymmetry": 0.0, "Vzz_axis": "along ⟨111⟩ (towards a neighbouring Ni)", "isotope": "33S", "quadrupole_coupling_size_MHz": 4.01, "highest_NQR_line_MHz": 2.01}}}, "ground_state": {"method": "r²SCAN", "program": "dft", "energy_above_hull_meV_per_atom": 11, "magnetic_order": "ferrimagnetic"}, "notes_on_the_results": {"notes": ["Among the atoms of S, Vzz lies along 4 different directions.", "By Löwdin's projections, S's p orbital along the axis of Vzz holds 1.55 electrons, and the two across it 1.58 each on average. These counts move charge from anions to cations, so they compare only between sites with like neighbours, and to about 0.03 electron. In our tests an imbalance of under 0.2 electron followed the gradient poorly.", "At Cr, a coarser mesh of k-points may change the gradient by up to a quarter, or by 0.04 × 10²¹ V/m² where it is small.", "The remaining notes are on the crystal's structure and ground state.", "The crystal lies 11 meV per atom above another structure of this formula, one from our own calculations in space group I4_1md."]}, "run_times": {"this_property": ["r²SCAN single point with electric field gradients (14 atoms, 9×9×9 k-mesh, spin-polarised): 31 s on 16 vCPUs (Intel Xeon).", "r²SCAN single point with electric field gradients (14 atoms, 7×7×7 k-mesh, spin-polarised): 41 s on 4 vCPUs (Intel Xeon).", "r²SCAN single point (14 atoms, 432 k-points, spin-polarised): 56 s on 4 vCPUs (Intel Xeon).", "Together these used 15 vCPU-minutes."]}}